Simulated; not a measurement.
{"formula": "Sr3Pt2Ge4", "space_group": "C2/m", "property": "plasma frequency and Fermi velocity", "method": {"name": "r²SCAN", "program": "The DFT code and BoltzTraP2 26.3.1", "known_error": "In our tests on 28 metals, its plasma frequencies missed the measured ones by 13% in the median and were mostly too high, most of all in the magnets Fe and FeSn, at 1.7 and 2.6 times the measured."}, "notes": ["BoltzTraP2 interpolated the bands from 2074 irreducible k-points. The sums over the Fermi surface are at 300 K, without spin–orbit coupling. The plasma frequency is Drude's, unscreened. All electrons are taken to have one mean free path λ, which isn't calculated. Correlations that make electrons heavier are left out."], "structure": {"cell": {"a": 12.066, "b": 4.153, "c": 8.895, "beta": 97.08}, "sites": [["Sr", "2a", 0, 0, 0], ["Sr", "4i", 0.3312, 0, 0.3367], ["Pt", "4i", 0.3907, 0, 0.7221], ["Ge", "4i", 0.0524, 0, 0.386], ["Ge", "4i", 0.2804, 0, 0.9356]], "relaxed_in": "r²SCAN", "starting_structure": "a calculated one from the Alexandria database"}, "values": {"plasma_frequency_eV": 3.65, "rms_fermi_velocity_1e5_m_per_s": 6.57, "resistivity_times_mean_free_path_1e-16_ohm_m2": 26.0, "lowest_plasma_frequency_eV": 1.08, "highest_plasma_frequency_eV": 5.1, "resistivity_times_mean_free_path_along_best_axis_1e-16_ohm_m2": 14.0, "resistivity_times_mean_free_path_along_worst_axis_1e-16_ohm_m2": 188}, "ground_state": {"method": "r²SCAN", "program": "dft", "energy_above_hull_meV_per_atom": 17, "magnetic_order": "none"}, "notes_on_the_results": {"notes": ["The plasma frequency is 5.10 eV along b, 3.58 at 19° from [10−1] and 1.08 at 2° from [101], with a root mean square of 3.65. On their own k-mesh, these sums have 0.29 states per eV and atom at the Fermi level.", "The resistivity times λ is 14.0 × 10⁻¹⁶ Ω m² along b, 26.0 at 19° from [10−1] and 188 at 2° from [101], with a harmonic mean of 26.0."]}, "run_times": {"this_property": ["r²SCAN single point with band energies, 8 runs (9 atoms, 225 k-points): from 13 s (bands at 112 k-points) to 30 s (bands at 1,037 k-points) on 16 vCPUs (AMD EPYC), summing to 3.1 min.", "BoltzTraP2, band interpolation and Boltzmann transport, 4 runs (9 atoms, 5 bands): from 3 s (112 irreducible k-points) to 19 s (2,074 irreducible k-points) on 4 vCPUs (Intel Xeon), summing to 31 s.", "Together these used 52 vCPU-minutes."]}}